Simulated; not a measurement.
{"formula": "Ta6NiGa2", "space_group": "P-62m", "property": "optical response and colour of a metal", "method": {"name": "r²SCAN", "program": "dft", "known_error": "In our tests on 21 metals, its reflectance near 633 nm missed the measured one by 4 percentage points in the median, but by 19 to 28 in copper, TiN and AuAl₂, and in an earlier test by 38 in VN."}, "notes": ["The spectrum is that of independent particles, without local fields or spin–orbit coupling. The free electrons' damping isn't calculated, but taken as 0.1 eV. The transitions between bands are smeared by 0.1 eV, and their lifetimes, which would smooth peaks and dips, are left out.", "A reflectance is a flat surface's at normal incidence, and the colour is that of its mirror reflection in daylight. They and ε are means over polarisations. The film is free-standing and has that mean ε, and the sunlight is AM1.5G. The sphere is far smaller than the wavelength, and a value for a range is a mean over photon energy.", "The lowest plasmon is taken as the first energy at which ε₁ rises through zero with an ε₂ under 2, or under 5 if that zero is sharp. The strongest peak of energy loss can lie far higher. Over 8 eV ε₁ often grazes zero, so the plasmon can be many eV wide, and another zero could have counted. Its energy hasn't been tested against measurement."], "values": {"unscreened_plasma_energy_of_free_electrons_eV": 3.08, "least_unscreened_plasma_energy_over_polarisations_eV": 1.67, "polarisation_of_plasmon_and_onset": "along c", "lowest_plasmon_eV": 20.35, "interband_onset_eV": null, "reflectance_percent": {"450 nm": 51, "550 nm": 53, "633 nm": 55, "650 nm": 55}, "permittivity_at_633_nm": {"ε1": 3.5, "ε2": 24}, "interband_ε2": {"0.5 eV": 55, "0.75 eV": 30, "1 eV": 40, "1.25 eV": 36, "1.5 eV": 31, "2 eV": 23, "3 eV": 18, "5 eV": 12}, "colour_CIELAB": {"L*": 78, "a*": 0, "b*": 2, "C*": 2}, "sunlight_absorbed_by_an_opaque_piece_percent": 43, "daylight_through_a_10_nm_film_percent": 19, "width_of_hyperbolic_range_eV": 0.0, "absorption_of_a_small_sphere_in_water_um2_per_um3": {"400 to 700 nm": 12, "700 to 1350 nm": 3.9}, "mean_interband_ε2_from_800_to_2500_nm": 36}, "structure": {"cell": {"a": 7.081, "c": 3.422}, "sites": [["Ta", "3f", 0.4054, 0, 0], ["Ta", "3g", 0.7479, 0, 0.5], ["Ni", "1a", 0, 0, 0], ["Ga", "2d", "1/3", "2/3", 0.5]], "relaxed_in": "r²SCAN", "starting_structure": "a calculated one from the Alexandria database"}, "ground_state": {"method": "r²SCAN", "program": "dft", "energy_above_hull_meV_per_atom": 34, "magnetic_order": "none"}, "notes_on_the_results": {"notes": ["The free electrons' plasma energy is 3.08 eV (1.7 across c and 4.8 along c). The plasmon is given for light polarised along c, where the crystal conducts best. That polarisation's ε₁ first rises through zero at 0.92 eV, but with an ε₂ of 32 that is too damped to count as a plasmon. The lowest zero that is sharp, or has little loss, is the plasmon at 20.35 eV.", "Up to 8 eV, the mean ε₂ of the transitions between bands has a local peak of 43 at 1.1 eV. For light polarised along c, the ε₂ of the transitions between bands is already over 1 at 0.3 eV, the lowest energy that is looked at, so no onset is given. A clear window, in which it stays under 1 just above the plasmon, is looked for only where the plasmon lies under 5 eV.", "At 633 nm, by axis, ε is 6.0 + 23i across c and −1.4 + 25i along c. Depending on the polarisation, it reflects 53% across c and 58% along c, a contrast of 5 points.", "The absorption of a small sphere of it in water has no strong, clear peak between 0.5 and 5 eV, but rises to 41 μm² per μm³ by 5 eV. The sphere's plasmon needs ε₁ near −3.5 and a small ε₂.", "From 0.3 eV, the lowest energy that is looked at, to 0.91 eV, ε₁ is negative for one polarisation and positive for another, and that is the widest of several such stretches. But to count as hyperbolic it has to be larger in size than ε₂ in both, and no such range is 0.05 eV wide. Within that stretch it comes nearest at 0.74 eV, where ε is 29 + 33i across c and −27 + 31i along c."]}, "run_times": {"this_property": ["r²SCAN single point with independent-particle optics (9 atoms, 468 k-points, 143 bands, k·p interpolation between the k-points): 1.8 min on 4 vCPUs (AMD EPYC)."]}}